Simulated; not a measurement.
{"formula": "SrV2O5", "space_group": "Pmmn", "property": "magnetic ground state among collinear orders", "method": {"name": "r²SCAN+U (U = 1 eV on V)", "program": "dft", "known_error": "On oxides and halides with a U in our tests, it told rightly whether a magnet has a net moment or is an antiferromagnet in 158 of 184, missed measured ordered moments by 0.3 μB on average, and gave an order to 10 of 11 that really have none."}, "notes": ["The moments are spins alone, and a site's is that within a sphere whose radius is about 0.4 of its atom's shortest bond.", "A label such as O3 counts that element's sites, in the structure's order.", "A U can give moments to a compound with one d electron that really has none, as it does the metal SrVO₃, and VO₂, whose ions really pair."], "caution": "Some of these results are doubtful; see the notes after them.", "values": {"magnetic_order": "antiferromagnetic", "kind_of_order_is_decided_in_this_method": true, "net_moment_μB_per_formula_unit": 0.0, "site_moments_μB": {"V": [0.71, -0.71], "O3": [0.08, -0.08]}, "list_of_orders": [{"order": "the ground state's order (spins opposed in none of the V–V pairs at 3.03 Å, all at 3.46 Å, none at 3.71 Å, none at 4.96 Å and none at 5.16 Å)", "energy_meV_per_magnetic_atom": -14.7}, {"order": "spins opposed in none of the V–V pairs at 3.03 Å, all at 3.46 Å, none at 3.71 Å, all at 4.96 Å and all at 5.16 Å", "energy_meV_per_magnetic_atom": -14.7}, {"order": "spins opposed in half of the V–V pairs at 3.03 Å, all at 3.46 Å, all at 3.71 Å, half at 4.96 Å and none at 5.16 Å", "energy_meV_per_magnetic_atom": -9.7}, {"order": "spins opposed in half of the V–V pairs at 3.03 Å, all at 3.46 Å, all at 3.71 Å, half at 4.96 Å and all at 5.16 Å", "energy_meV_per_magnetic_atom": -9.6}, {"order": "parallel spins", "energy_meV_per_magnetic_atom": 0}]}, "structure": {"origin_choice": 2, "cell": {"a": 3.707, "b": 11.215, "c": 5.133}, "sites": [["Sr", "2a", 0.25, 0.25, 0.1326], ["V", "4e", 0.25, 0.5954, 0.3931], ["O", "2b", 0.25, 0.75, 0.5469], ["O", "4e", 0.25, 0.0738, 0.4842], ["O", "4e", 0.25, 0.617, 0.0755]], "relaxed_in": "r²SCAN+U (U = 1 eV on V)", "starting_structure": "a calculated one from the Open Quantum Materials Database"}, "ground_state": {"method": "r²SCAN+U", "program": "dft", "energy_above_hull_meV_per_atom": 0}, "notes_on_the_results": {"notes": ["By their coarse meshes of k-points, the list's energies can be several meV off.", "Spins are parallel out to 3.04 Å, and opposed in all of the V–V pairs at 3.47 Å and in none at 3.71 Å. The spins form (010) layers 2.1 to 3.5 Å apart, two up and two down. The pairs that O bridges at over 140° are V–O–V at 3.71 Å (140°), all parallel.", "This is the lowest state found from 14 collinear starts. The list's distances and energies, per V, are from rougher runs with fewer k-points, on the structure relaxed from parallel spins. With the two compared states relaxed and with the full k-points, this state lies 15.8 meV per V below parallel spins. The list leaves out further states, from −2.0 up.", "The electrons with a U may settle in several states, and this is the lowest that a search found in this cell."]}}